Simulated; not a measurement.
{"formula": "MgSb2Se4", "space_group": "C2/m", "property": "relaxed structure and formation energy", "method": {"name": "r²SCAN+rVV10", "program": "dft"}, "notes": ["A learned potential took the relaxation's first steps, and DFT finished it. No distortion of lower symmetry was looked for, except any that an order of spins or orbitals brings, so the crystal may be unstable against one.", "The values with spin–orbit coupling rest on a further run, with no atom moved. All the others leave it out.", "The hull is built from a list of measured and predicted phases of these elements, in the same method. Most of those were relaxed by a learned potential and then loosely by DFT, which in a few left the potential's cell as it was.", "A label such as Se1 counts that element's sites, in the structure's order.", "The formation energy is relative to hcp Mg, rhombohedral Sb and trigonal Se.", "Without spin–orbit coupling, a narrow gap in r²SCAN+rVV10 of a compound of Sb, Te, Hg or Tl can be too wide as well as too narrow."], "structure": {"cell": {"a": 14.539, "b": 3.996, "c": 6.963, "beta": 116.18}, "sites": [["Mg", "2a", 0, 0, 0], ["Sb", "4i", 0.2712, 0, 0.2803], ["Se", "4i", 0.1158, 0, 0.4485], ["Se", "4i", 0.3811, 0, 0.0304]], "relaxed_in": "r²SCAN+rVV10", "before_relaxation": {"source": "a calculated one from the Alexandria database", "space_group": "C2/m", "cell": {"a": 14.87, "b": 4.025, "c": 7.135, "beta": 116.79}, "sites": [["Mg", "2a", 0, 0, 0], ["Sb", "4i", 0.263, 0, 0.2761], ["Se", "4i", 0.1214, 0, 0.4442], ["Se", "4i", 0.3798, 0, 0.0277]]}}, "values": {"formation_energy_eV_per_atom": -0.553, "energy_above_hull_meV_per_atom": 75, "cohesive_energy_eV_per_atom": 3.15, "band_gap_eV": 0.71, "gap_is_direct": false, "least_direct_gap_eV": 0.81, "density_g_per_cm3": 5.34, "volume_Å3_per_atom": 25.93, "magnetic_order": "none", "formation_energy_with_spin_orbit_eV_per_atom": -0.545, "band_gap_with_spin_orbit_eV": 0.63, "least_direct_gap_with_spin_orbit_eV": 0.72, "dimensions_of_bonding": 3, "is_polar": false, "nearest_neighbours_Å": {"Mg–Se": 2.71, "Sb–Se": 2.74}, "neighbours": {"Mg": "6 Se (4 at 2.71 and 2 at 2.82 Å) [MgSe₆ octahedron, angles 85 to 95°]", "Sb": "6 Se at 2.74 to 3.06 Å [SbSe₆ octahedron, uneven bonds, angles 81 to 95°]", "Se1": "3 Sb (2 at 2.74 and 1 at 2.97 Å) and 1 Mg at 2.82 Å", "Se2": "2 Mg at 2.71 Å and 3 Sb (1 at 2.83 and 2 at 3.06 Å)"}, "shortest_distances_of_other_pairs_Å": {"Mg–Sb": 3.55, "Sb–Sb": 3.92, "Mg–Mg": 4.0}, "lowest_mixture_of_other_formulas": [{"formula": "Sb2Se3", "space_group": "Pnma", "share_of_atoms": 0.714, "formation_energy_eV_per_atom": -0.289, "structure_is_from": "the Materials Project"}, {"formula": "MgSe", "space_group": "Fm-3m", "share_of_atoms": 0.286, "formation_energy_eV_per_atom": -1.473, "structure_is_from": "the Materials Project"}], "energy_above_that_mixture_meV_per_atom": 75}, "notes_on_the_results": {"notes": ["Through its 6 Se, Mg shares faces with 2 Sb, edges with 2 Mg, and corners with 12 Sb. Through its 6 Se, Sb shares a face with 1 Mg, edges with 6 Sb, and corners with 6 Mg.", "Another structure of this formula, one built by analogy with a form of CdSb₂Se₄, in space group C2/m too but with its atoms arranged differently, lies 65 meV per atom below the crystal. That structure has a formation energy of −0.618 eV per atom and 28.5 Å³ per atom, and is listed with 7 atoms in its primitive cell. On its own mesh of k-points, that structure's gap is 1.0 eV in r²SCAN+rVV10.", "No moments survive from a start with parallel spins.", "The band gap is indirect, from a point near k = (0.09, 0, −0.44) to the zone-boundary point k = (1, 0, 0). The least direct gap lies at the zone-boundary point k = (1, 0, 0). Here k is in the reciprocal axes of the conventional cell."], "on_the_method": {"known_error": "On compounds with a large volume per atom in our tests, it missed measured formation enthalpies by 0.06 eV per atom and volumes by 1.7% on average. Its competing phases and elements may have used any of our builds. Put on one zero, their energies agreed within 0.13 meV per atom in nine of ten, but about one magnetic run in fifty ended in another state."}}, "run_times": {"relaxation_and_ground_state": ["The learned potential PET-MAD, first guess at the structure, which DFT may not use (7 atoms): 12 s on 4 vCPUs (AMD EPYC).", "r²SCAN+rVV10 single point, 3 runs (7 atoms): from 7 s (64 k-points) to 15 s (240 k-points) on 4 vCPUs, summing to 34 s.", "r²SCAN+rVV10 relaxation (7 atoms, 108 k-points, 10 steps): 12 s on 16 vCPUs (AMD EPYC).", "r²SCAN+rVV10 single point with band energies (7 atoms, 135 k-points, bands at 205 k-points): 10 s on 16 vCPUs (AMD EPYC).", "r²SCAN+rVV10 single point with band energies, 2 runs (7 atoms, 135 k-points): 13 s (bands at 35 k-points) and 16 s (bands at 50 k-points) on 4 vCPUs (Intel Xeon).", "r²SCAN+rVV10+SOC single point with band energies (7 atoms, 64 k-points, bands at 13 k-points): 6 s on 16 vCPUs (AMD EPYC).", "Together these used 12 vCPU-minutes."]}}